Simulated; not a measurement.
{"property": "capture of carriers at a defect's level", "host": "3C-SiC", "formula": "SiC", "space_group": "F-43m", "defect": "Au on a site of Si", "symbol": "Au_Si", "level": "(+2/+1)", "series": ["Capture at the levels of Au_Si in 3C-SiC", "Capture at the (+2/+1) level of Au_Si in 3C-SiC, alone and with a neighbouring defect", "Capture at the (+2/+1) level of defects on a site of Si in 3C-SiC", "Capture at the (+2/+1) level of Au on a group-IV site, in several hosts"], "method": "Every value is calculated by DFT, and not measured, in our plane-wave PAW DFT code. Each is under its method's name: the screened hybrid HSE06; DD-r²SCAN, which is r²SCAN with a share of 1/ε∞ = 0.153 of unscreened exact exchange; the middle-range hybrid HISS; or plain r²SCAN, whose gap is too narrow. The cell has 216 sites, on r²SCAN's lattice, with a shifted 2×2×2 k-mesh and smooth cutoffs centred on 390 eV (HSE06 and HISS) and 420 eV (DD-r²SCAN and r²SCAN). Each charge's start came from a search of many sites, shapes and spins in r²SCAN and HSE06. HSE06 relaxed those starts. To find two states that a downhill path joins, one charge's structure is then given the other charge and relaxed. Each method relaxed both states at those spins, and followed each along the line through the minima, with closed shells kept unpolarised. Lower electronic states were searched for at both minima's structures, and not at the other points. The points take a looser SCF tolerance than the default, which moved a test's energy by under 0.2 meV. Where the carrier leaves its orbital on the defect, the difference of the two curves is extended as a straight line. Levels have Kumagai and Oba's correction (Phys. Rev. B 89, 195205), and count from that method's own band edges. The ions beyond the cell are added, as a second vibration that a point charge displaces, to the relaxation energies, Huang–Rhys factors, light, barriers and cross-sections. Cross-sections follow Alkauskas, Yan and Van de Walle (Phys. Rev. B 90, 075202), on each method's anharmonic curves. All take HSE06's electron–phonon coupling with the bands within 26 meV of the edge, uncorrected for the cell's charge, and a point charge's Sommerfeld factor at HSE06's harmonic mean mass. That analysis is by our own code. There is no spin–orbit coupling, dispersion term, vibrational entropy or narrowing of the gap by vibrations.", "lab_check": {"result": "This kind missed most of the marks that were set before it was compared with measurements. Only its levels passed. The figures are HSE06's, mostly for Si, Ge and GaN, and no gate oxide or silicon nitride was checked.", "levels": "Passed in HSE06 and DD-r²SCAN, and missed in the other two. 55 of 57 were found, and missed by 0.13 eV on average (10% of the gap), and by up to 0.67. DD-r²SCAN's missed by 0.13, HISS's by 0.18 and r²SCAN's by 0.28. Differences within a host missed by 0.14 eV, which is 90% of their mean size, though those over 0.2 eV had the right sign in 93% of pairs. The only three in oxides (Ga₂O₃ and ZnO) were all about 0.4 eV too shallow (34 to 71% of their depth). HSE06's gaps of GaN and AlN are 8% too narrow, and the other hybrids' 5 to 16% too wide. Oxides' gaps may be further off.", "relaxation_energies": "Missed. 20 were too large by 0.17 eV on average (53% of the measured mean), as an offset and not a factor, and the other hybrids' were larger still. In GaN about 0.07 eV of that comes from how the measured ones are defined. Changes within a host were good to 28%, and those over 0.1 eV had the right sign in 96% of pairs. Ten phonon energies were 37% too low, largely as they leave out the ions beyond the cell.", "light": "Missed. All 16 energies were too low, by 0.45 eV on average (17%; DD-r²SCAN's missed by 12% and HISS's by 11%) and by up to 1.3 in ZnO, though changes over 0.2 eV within a host all had the right sign. Ten widths in GaN were within 11% on average, but their order was unreliable.", "cross_sections": "Missed badly. 30 of 44 got a value. The 16 that release under three times their relaxation energy were off by a median factor of 10, and by up to 10⁵. The other 14 were off by a median factor of about 6,000, and by up to 10¹⁰ or more, nearly all too low, as were all 7 at attractive centres.", "barriers": "Missed. The cross-sections' own had a value for only 11, which missed by 0.02 eV on average, or as much as their size. Of the 16 classical barriers on the curves, 8 were under 0.1 eV, and the rest were 0.12 to 2.3 eV. So a high barrier or a small cross-section here doesn't show that the real capture is slow."}, "known_error": "A random sample, of 69 levels of 25 defects, was repeated in HSE06 in a cell about twice as large, at one k-point. In gaps over 2 eV the levels moved by 0.3% of the gap on average, the relaxation energies by 1.5% of their mean and the barriers by 5% of theirs. In narrower gaps those were 1.3%, 7% and 27%, the last mostly in a few cases. Cross-sections typically moved under twofold, but at worst by over 10⁵ (in Ge). By the later, fuller set of those repeats, about one in nine distances between the minima, and one in seven Huang–Rhys factors, moved by 10% or more. Searching 26 crossings in all coordinates changed their barriers by about 20% of their mean, and lowered 5 by over 0.1 eV. In a small cell, VASP's HSE06 repeated 172 sums of the two relaxation energies to 0.3% of their mean in the wider gaps, and to 0.5% in the narrower. In one more it ended in another electronic state, and was 55% higher. A barrier that rests on an extended curve is rough. Searching 47 defects again, with three times the random moves, found a state that was over 0.1 eV lower at 5 of their 154 stable charges (3%), all in oxides.", "definitions": "Q is the mass-weighted distance along the straight line from the higher charge's minimum (x = 0) to the lower's (x = 1). A charge's relaxation energy is its energy at the other's structure above its own minimum. Its phonon energy is from the cell's curvature along Q about that minimum, and its Huang–Rhys factor counts the phonons in its relaxation. A barrier on the curves is the least classical energy at which the two states meet, with the carrier at its band's edge. Tunnelling or a crossing off the line can make a real activation energy far lower, and a repulsive centre's field adds to it. Marcus's is (released − λ)²/4λ, for the mean relaxation energy λ, where the two are within twofold. A capture is inverted if it releases more than the final charge's relaxation energy. Light's energies are vertical ones, between the level and that band's edge. They're given where they lie in the gap and both charges keep the carrier on the defect, and don't show that it glows. A width is at half height, for a Gaussian. It takes one vibration along the line for all those in the cell, and so is narrower than they would give wherever soft and stiff ones both take part. A cross-section is for direct capture by many phonons alone, into one final structure, and is the coefficient over √(3kT/m), with the density-of-states mass. It leaves out capture through excited or hydrogen-like states, other vibrations, Auger capture and light, so a real one can be far larger. The carrier is taken to be in its band, though many oxides trap holes by themselves. A host's atom between the sites, with an empty site beside it, has sometimes just swung aside by about 1 Å, with its bonds whole. A small v is a vacancy.", "notes_with_values_in_HSE06_unless_they_name_another_method": ["Some of these results are doubtful; see the notes after them."], "band_gap_eV": {"HSE06": 2.23, "DD-r²SCAN": 2.6, "HISS": 2.75, "r²SCAN": 1.72}, "level_above_valence_band_eV": {"HSE06": 0.09, "DD-r²SCAN": 0.19, "HISS": 0.17, "r²SCAN": -0.08}, "distance_between_the_minima_u½Å": {"HSE06": 0.71, "DD-r²SCAN": 0.66, "HISS": 0.8, "r²SCAN": 0.55}, "longest_move_of_an_atom_Å": {"HSE06": 0.05, "DD-r²SCAN": 0.05, "HISS": 0.05, "r²SCAN": 0.04}, "part_of_each_relaxation_energy_from_ions_beyond_the_cell_eV": 0.08, "states": [{"charge": 2, "net_spin_μB": 1, "structure_in_HSE06": "One Au lies on a 4-fold site of Si, with 4 C at 2.08 to 2.10 Å.", "relaxation_energy_eV": {"HSE06": 0.2, "DD-r²SCAN": 0.2, "HISS": 0.24, "r²SCAN": 0.15}, "phonon_energy_meV": {"HSE06": 45, "DD-r²SCAN": 49, "HISS": 45, "r²SCAN": 46}, "Huang_Rhys_factor": {"HSE06": 3.4, "DD-r²SCAN": 3.2, "HISS": 4.1, "r²SCAN": 2.1}}, {"charge": 1, "net_spin_μB": 2, "structure_in_HSE06": "One Au lies on a 4-fold site of Si, with 4 C at 2.09 to 2.11 Å.", "relaxation_energy_eV": {"HSE06": 0.21, "DD-r²SCAN": 0.22, "HISS": 0.25, "r²SCAN": 0.17}, "phonon_energy_meV": {"HSE06": 48, "DD-r²SCAN": 52, "HISS": 48, "r²SCAN": 52}, "Huang_Rhys_factor": {"HSE06": 3.4, "DD-r²SCAN": 3.3, "HISS": 4.2, "r²SCAN": 2.5}}], "electron_capture": {"reaction": "Au_Si(+2) + e⁻ → Au_Si(+1)", "centre": "attractive", "energy_released_eV": {"HSE06": 2.13, "DD-r²SCAN": 2.41, "HISS": 2.58, "r²SCAN": 1.8}, "barrier_rests_on_an_extended_curve_in": "HSE06, DD-r²SCAN, HISS and r²SCAN", "barrier_on_the_curves_eV": {"HSE06": "over 2.5", "DD-r²SCAN": "over 2.5", "HISS": "over 2.5", "r²SCAN": "over 2.5"}, "Marcus's_barrier_eV": {"HSE06": "over 2.5", "DD-r²SCAN": "over 2.5", "HISS": "over 2.5", "r²SCAN": "over 2.5"}, "emitted_light_eV": {"HSE06": 1.92, "DD-r²SCAN": 2.19, "HISS": 2.33, "r²SCAN": 1.62}, "its_width_at_0_K_eV": {"HSE06": 0.29, "DD-r²SCAN": 0.31, "HISS": 0.32, "r²SCAN": 0.29}, "doubts_on_the_cross_section": "In HSE06 the capture releases over three times its relaxation energy, where one vibration gives far too little, and other routes usually take over. The coupling is that of one of several orbitals of nearly the same energy, so the carrier's own may differ. An attractive centre often captures much faster through its hydrogen-like states.", "direct_multiphonon_cross_section_at_300_K_cm²": {"HSE06": "under 1e-24", "DD-r²SCAN": "under 1e-24", "HISS": "under 1e-24", "r²SCAN": "under 1e-24"}, "in_HSE06": {"coupling_eV_per_u½Å": 0.02, "coupling_taken_at": "Au_Si(+1)", "Sommerfeld_factor_at_300_K": 18.0}}, "hole_capture": {"reaction": "Au_Si(+1) + h⁺ → Au_Si(+2)", "centre": "repulsive", "energy_released_eV": {"HSE06": 0.09, "DD-r²SCAN": 0.19, "HISS": 0.17, "r²SCAN": -0.08}, "barrier_on_the_curves_eV": {"HSE06": 0.01, "DD-r²SCAN": 0.0, "HISS": 0.01, "r²SCAN": 0.09}, "Marcus's_barrier_eV": {"HSE06": 0.02, "DD-r²SCAN": 0.0, "HISS": 0.01, "r²SCAN": 0.09}, "absorbed_light_that_frees_the_carrier_eV": {"HSE06": 0.31, "DD-r²SCAN": 0.41, "HISS": 0.42, "r²SCAN": 0.1}, "no_cross_section": "No usable electron–phonon coupling was obtained."}, "agreement_between_methods": {"the_level_lies": {"in the gap's lower half": "HSE06, DD-r²SCAN and HISS", "outside the gap": "r²SCAN"}, "the_lower_barrier_on_the_curves_is": {"the hole's": "HSE06, DD-r²SCAN, HISS and r²SCAN"}, "the_electron's_capture_is": {"inverted": "HSE06, DD-r²SCAN, HISS and r²SCAN"}, "the_hole's_capture_is": {"not inverted": "HSE06, DD-r²SCAN, HISS and r²SCAN"}, "range_of_λ_among_the_hybrids_as_percent_of_its_mean": 17}, "atoms_in_HSE06": {"orbital_that_takes_the_carrier": "By Löwdin's projections at x = 0.5 and one k-point, which can make like atoms differ, it has 30% on C3 (mostly p), 16% on C1 (mostly p) and 16% on Au1 (mostly d), and 8% on the half of the atoms that is furthest from the defect.", "bonds_and_near_distances_that_change_most_Å_from_+2_to_+1": ["C1–Si2 1.908 → 1.861", "Si5–C3 1.906 → 1.861", "Si1–C2 1.889 → 1.860", "C1–Au1 2.083 → 2.111", "Si6–C3 1.888 → 1.860", "C1–Si3 1.907 → 1.885"], "columns": "atom | place at x = 0, in Å from the defect's middle | move to x = 1, in Å | moments at x = 0 and 1, in μB | Bader charges likewise", "nearest_atoms": ["Au1 | 0.00 0.00 0.00 | -0.02 0.00 0.02 | 0.21 0.43 | 0.34 0.30", "C1 | 1.14 1.23 1.24 | 0.04 0.02 -0.01 | 0.12 0.27 | -2.06 -2.21", "C2 | 1.17 -1.22 -1.23 | 0.01 0.03 -0.01 | 0.25 0.26 | -2.16 -2.20", "C3 | -1.23 -1.18 1.22 | -0.04 -0.02 0.00 | 0.03 0.27 | -2.00 -2.20", "C4 | -1.23 1.22 -1.18 | 0.00 -0.01 -0.01 | 0.02 0.03 | -2.00 -2.02", "Si1 | 2.19 0.02 -2.21 | 0.00 0.00 0.01 | 0.02 0.04 | 2.85 2.87", "Si2 | 2.18 2.23 -0.02 | 0.01 0.00 0.01 | 0.01 0.04 | 2.84 2.87", "Si3 | 2.18 -0.02 2.23 | 0.00 0.02 -0.01 | 0.01 0.02 | 2.84 2.85", "Si4 | 0.01 -2.21 2.23 | -0.03 0.01 -0.01 | 0.00 0.02 | 2.85 2.85", "Si5 | -2.24 -2.21 -0.03 | -0.01 0.00 0.03 | 0.00 0.04 | 2.85 2.87", "Si6 | -2.25 0.05 2.23 | 0.00 -0.03 -0.01 | 0.01 0.04 | 2.86 2.87"]}, "curves_in_HSE06": {"columns": "x | Q in u½Å | the cell's energy in eV above its own minimum, of Au_Si(+2) | of Au_Si(+1). Brackets mark a point that the curve leaves out, as one charge's electrons are changing their state there or before it, and a dash one that wasn't obtained.", "points": ["-4.76 | -3.38 | 2.592 | –", "-3.47 | -2.46 | 1.394 | –", "-2.25 | -1.60 | 0.596 | –", "-1.08 | -0.77 | 0.138 | (0.401)", "0.00 | 0.00 | 0.000 | 0.131", "0.25 | 0.18 | 0.007 | 0.075", "0.50 | 0.35 | 0.030 | 0.034", "0.75 | 0.53 | 0.068 | 0.008", "1.00 | 0.71 | 0.121 | 0.000", "2.02 | 1.43 | (0.359) | 0.145", "3.05 | 2.17 | – | 0.610", "4.08 | 2.90 | – | 1.411", "5.14 | 3.64 | – | 2.612"]}, "host_crystal": {"primitive_cell_Å": ["2.1783 -2.1783 0.0000", "-2.1783 0.0000 -2.1783", "2.1783 2.1783 0.0000"], "supercell_matrix": [[-3, 0, 3], [-3, 0, -3], [-3, -6, -3]], "nearest_image_Å": 13.1, "means_over_directions_in_r²SCAN": {"optical_permittivity": 6.55, "static_permittivity": 9.86, "mean_longitudinal_optical_phonon_meV": 121}, "masses_of_one_band_and_valley_in_HSE06": {"electron": {"density_of_states": 0.32, "harmonic_mean": 0.28}, "hole": {"density_of_states": 1.7, "harmonic_mean": 0.46}}}, "notes_on_the_results": {"notes_with_values_in_HSE06_unless_they_name_another_method": ["In r²SCAN the level lies outside the gap, so one of the two charges would give up its carrier to a band."]}, "run_times": ["HSE06 relaxation and search for lower electronic states in our DFT code, 3 runs (216 atoms): 40 to 59 s each on one H100.", "HSE06 in our DFT code: both charges' relaxations, the points of both curves, and the searches for lower electronic states (216 atoms): 610 s on one H100.", "HSE06 relaxation of the perfect supercell, and band edges in the primitive cell, in our DFT code (216 atoms): 14 s on one H200.", "HSE06 electron–phonon couplings with the band edges in our DFT code (216 atoms): 114 s on one H100.", "DD-r²SCAN in our DFT code: both charges' relaxations, the points of both curves, and the searches for lower electronic states (216 atoms): 644 s on one H100.", "DD-r²SCAN relaxation of the perfect supercell, and band edges in the primitive cell, in our DFT code (216 atoms): 22 s on one H100.", "HISS in our DFT code: both charges' relaxations, the points of both curves, and the searches for lower electronic states (216 atoms): 503 s on one H100.", "HISS relaxation of the perfect supercell, and band edges in the primitive cell, in our DFT code (216 atoms): 27 s on one H200.", "r²SCAN in our DFT code: both charges' relaxations, the points of both curves, and the searches for lower electronic states (216 atoms): 2,582 s on 32 vCPUs (AMD EPYC 9755).", "r²SCAN relaxation of the perfect supercell, and band edges in the primitive cell, in our DFT code (216 atoms): 41 s on 32 vCPUs (AMD EPYC 9755)."]}